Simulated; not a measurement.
{"formula": "Nd3NiAlS7", "space_group": "P6_3", "property": "surface energy and band edges", "of": {"face": "(1 0 -1 0)", "termination": "S, with S at 0.41 Å and Nd at 0.86 Å beneath it as cut"}, "method": {"name": "r²SCAN on a slab", "program": "our DFT code"}, "notes": ["The cut breaks 13.1 Nd–S (2.85 to 3.08 Å) bonds per nm², for the two new faces together.", "The slab is bare and stoichiometric. A learned potential (PET-OMat) chose its cut and starting positions, from which r²SCAN relaxed it, with its middle held.", "The remaining notes are on the crystal's structure and ground state.", "Nd is calculated as trivalent, with its 4f electrons held in the core, so their moment and levels are left out. Its PAW file is pslibrary's, regenerated with an added f projector that was set by agreement with VASP.", "r²SCAN can choose the wrong magnetic order, or give one to a crystal that really has none."], "caution": "Some of these results are doubtful; see the notes after them.", "structure": {"cell": {"a": 9.877, "c": 6.203}, "sites": [["Nd", "6c", 0.1538, 0.3759, 0], ["Ni", "2a", 0, 0, 0.3219], ["Al", "2b", "1/3", "2/3", 0.4237], ["S", "2b", "1/3", "2/3", 0.7821], ["S", "6c", 0.0952, 0.2264, 0.5834], ["S", "6c", 0.0943, 0.5709, 0.2787]], "relaxed_in": "r²SCAN", "starting_structure": "a calculated one from the Materials Project", "slab": {"atoms": 72, "thickness_A": 25.7, "surface_cell": {"a": 6.2, "b": 9.88, "gamma": 90.0}}}, "values": {"surface_energy_J_per_m2": null, "ionisation_energy_eV": null, "electron_affinity_eV": null}, "ground_state": {"method": "r²SCAN", "program": "our DFT code", "energy_above_hull_meV_per_atom": 0, "magnetic_order_without_4f_moments": "antiferromagnetic"}, "notes_on_the_results": {"notes": ["Those differ slightly, which adds to the error of any difference between the runs, and can by itself fail a check.", "The slab, or the cell that it's set against, may not have kept the crystal's state of spins and orbitals. So its figures are unreliable, and none is given as a value.", "The remaining notes are on the crystal's structure and ground state.", "Without a U, the gap in r²SCAN of a compound with moments on an open d shell can be several times too narrow."], "on_the_method": {"known_error": "None applies, since it gives no value."}}, "run_times": {"this_property": ["The learned potential PET-OMat, first guess at the structure, which DFT may not use (24 atoms): 9 s on 4 vCPUs (Intel Xeon).", "The learned potential PET-OMat, screening and relaxations of candidate slabs, 5 runs: from 64 s (at most 96 atoms, 1 face) to 10 min (at most 96 atoms, 13 faces) on 16 vCPUs (AMD EPYC), summing to 20 min.", "Our DFT code, r²SCAN relaxation in a fixed cell, 4 runs (spin-polarised, cell with vacuum): from 71 s (48 atoms, 6 k-points, 6 steps) to 3.8 min (72 atoms, 12 k-points, 6 steps) on 16 vCPUs (AMD EPYC), summing to 9.4 min.", "Our DFT code, r²SCAN single point, 23 runs (spin-polarised): from 15 s (24 atoms, 36 k-points) to 22 min (96 atoms, 30 k-points, cell with vacuum) on 16 vCPUs (AMD EPYC), summing to 88 min.", "Our DFT code, r²SCAN single point (120 atoms, 25 k-points, spin-polarised, cell with vacuum): 13 min on 32 vCPUs (AMD EPYC).", "Our DFT code, r²SCAN single point with band energies, 3 runs (spin-polarised): from 16 s (24 atoms, 36 k-points, bands at 1 k-point) to 4.3 min (72 atoms, 36 k-points, bands at 6 k-points, cell with vacuum) on 16 vCPUs (AMD EPYC), summing to 8.6 min.", "Our DFT code, HSE06 single point with band energies (24 atoms, 36 k-points, bands at 2 k-points, spin-polarised): 17 min on 16 vCPUs (AMD EPYC).", "Our DFT code, HSE06 single point, unfinished (48 atoms, 6 k-points, spin-polarised, cell with vacuum): 6.7 h on 16 vCPUs (AMD EPYC).", "Our DFT code, HSE06 single point, unfinished (48 atoms, 9 k-points, spin-polarised, cell with vacuum): 5.0 h on 32 vCPUs (AMD EPYC).", "Our DFT code, r²SCAN single point, 2 runs (72 atoms, spin-polarised, cell with vacuum): 6.6 min (9 k-points) and 18 min (36 k-points) on 16 vCPUs (AMD EPYC).", "Our DFT code, r²SCAN relaxation in a fixed cell, 2 runs (spin-polarised, cell with vacuum): 11 min (48 atoms, 4 k-points, 6 steps) and 30 min (72 atoms, 9 k-points, 9 steps) on 16 vCPUs (AMD EPYC).", "Together these used 329 vCPU-hours.", "These runs were for 8 cuts of its faces together."]}}